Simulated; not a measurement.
{"formula": "Pb5SeS4", "space_group": "C2/m", "property": "refractive index and optical absorption", "method": {"name": "r²SCAN with spin–orbit coupling, by independent particles, with the shift that would give HSE06's gap without the coupling, and without excitons, local fields or phonons", "program": "dft"}, "notes": ["Optical spectrum by independent particles, in the DFT code with r²SCAN and spin–orbit coupling, on the structure that r²SCAN+rVV10 relaxed, without excitons, local fields or phonons. Each transition is smeared by 0.1 eV, which limits how well an onset is placed.", "The remaining notes are on the crystal's structure and ground state.", "The ground state's two gaps alone don't show whether spin–orbit coupling has inverted the bands.", "Without spin–orbit coupling, the gap in r²SCAN+rVV10 of a compound of Pb, Bi or Po can be far wider than the real one, as it is in PbTe and Bi₂Te₃.", "With spin–orbit coupling a gap in r²SCAN+rVV10 is usually too narrow, unless the bands are inverted, so it needn't be nearer the real one than the gap without."], "caution": "Some of these results are doubtful; see the notes after them.", "values": {"refractive_index_at_589_nm": null, "onset_of_direct_absorption_at_1_per_μm_eV": null}, "structure": {"cell": {"a": 14.025, "b": 4.229, "c": 10.361, "beta": 119.49}, "sites": [["Pb", "2a", 0, 0, 0], ["Pb", "4i", 0.2021, 0, 0.8051], ["Pb", "4i", 0.3967, 0, 0.6044], ["Se", "2c", 0, 0, 0.5], ["S", "4i", 0.2016, 0, 0.2967], ["S", "4i", 0.4027, 0, 0.1023]], "relaxed_in": "r²SCAN+rVV10", "starting_structure": "a calculated one from the Alexandria database"}, "ground_state": {"method": "r²SCAN+rVV10", "program": "dft", "energy_above_hull_meV_per_atom": 3, "magnetic_order": "none"}, "notes_on_the_results": {"notes": ["Since the unshifted direct gap with the coupling is so narrow, none of the figures in these notes is given as a value.", "Every transition is moved up by 0.16 eV, which without the coupling would make the least direct gap 0.79 eV, as in HSE06. The coupling narrows r²SCAN's least direct gap by 0.51 eV, to 0.12 eV, which the shift makes 0.28 eV. It narrows r²SCAN's band gap by 0.50 eV, and the same change turns the 0.79 eV in HSE06 into 0.28 eV.", "Averaged over polarisations, absorption reaches 1 per μm (10⁴ cm⁻¹) at 0.28 eV, which is at the band gap of 0.28 eV, and 10 per μm at 0.28 eV. At 589 nm (2.10 eV) it is 34 per μm.", "Up to 7 eV, the mean ε₂, smoothed by 0.1 eV, has a peak of 30 at 3.1 eV.", "With the ions held, the mean permittivity is 36.76 in the static limit, for a long-wave index of 6.06 and a birefringence of 0.024. At 589 nm the mean refractive index is 4.40 (4.31 at 54° from a, 4.40 at 24° from c and 4.49 along b), with a birefringence of 0.177. That photon's energy lies above the direct gap, so the index there is the real part of a complex one, and can change fast with the wavelength. The mean index rises by 0.2148 from 656 to 486 nm, for an Abbe number of 15.8, which doesn't count, since the crystal absorbs at or near those wavelengths.", "Sunlight (AM1.5G) offers 69.0 mA/cm² above the band gap of 0.28 eV, of which a film 500 nm thick on a mirror, with no reflection at its front, absorbs 64.1. With only the radiative loss of a perfect absorber with that gap, the film's efficiency would be 4.0%.", "Without the coupling, by the same functional and shift, absorption would reach 1 per μm at 1.06 eV, which is 0.27 eV above its band gap of 0.79 eV; at 589 nm the absorption would be 14 per μm and the index 4.62; the film's efficiency would be 21.8%.", "The shift exceeds the unshifted direct gap with the coupling, so the strength of the absorption near the edge is uncertain. With the coupling the unshifted direct gap is under 0.15 eV. In this sum one k-point at so narrow a gap stands for its whole cell of the mesh, or is missed, so the absorption near the edge and the permittivity can be out several times over."], "on_the_method": {"known_error": "Our tests don't cover a spectrum that fails its checks."}}, "run_times": {"this_property": ["r²SCAN single point, 2 runs (10 atoms): 8 s (36 k-points) and 16 s (144 k-points) on 4 vCPUs (AMD EPYC).", "r²SCAN single point with band energies (10 atoms, 108 k-points, bands at 140 k-points): 18 s on 16 vCPUs (Intel Xeon).", "r²SCAN single point with band energies (10 atoms, 108 k-points, bands at 34 k-points): 20 s on 4 vCPUs (AMD EPYC).", "HSE06 single point with band energies (10 atoms, 81 k-points, bands at 5 k-points): 39 s on 16 vCPUs (Intel Xeon).", "r²SCAN+SOC single point with band energies (10 atoms, 81 k-points, with a search for the band edges over many further k-points): 11 s on 16 vCPUs (AMD EPYC).", "r²SCAN+SOC ground state and band symmetries (10 atoms, 6×6×6 k-mesh): 55 s on 16 vCPUs (AMD EPYC).", "r²SCAN+SOC single point with independent-particle optics (10 atoms, 144 k-points, 1,152-point k-mesh for the optics, 208 bands): 7.9 min on 16 vCPUs (Intel Xeon).", "r²SCAN single point with independent-particle optics (10 atoms, 144 k-points, 1,152-point k-mesh for the optics, 104 bands): 33 s on 16 vCPUs (AMD EPYC).", "r²SCAN single point with independent-particle optics (10 atoms, 120 k-points, 60-point k-mesh for the optics, 104 bands, k·p interpolation between the k-points): 44 s on 4 vCPUs (AMD EPYC).", "Together these used 2.9 vCPU-hours."]}}